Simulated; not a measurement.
{"formula": "Ba4SnSbO", "space_group": "Cmcm", "property": "plasma frequency and Fermi velocity", "method": {"name": "r²SCAN+rVV10", "program": "The DFT code and BoltzTraP2 26.3.1", "known_error": "In our tests on 28 metals, its plasma frequencies missed the measured ones by 13% in the median and were mostly too high, most of all in the magnets Fe and FeSn, at 1.7 and 2.6 times the measured."}, "notes": ["BoltzTraP2 interpolated the bands from 496 irreducible k-points. The sums over the Fermi surface are at 300 K, without spin–orbit coupling. The plasma frequency is Drude's, unscreened. All electrons are taken to have one mean free path λ, which isn't calculated. Correlations that make electrons heavier are left out.", "These are the figures of the magnetic order that is given, and can change much with that order."], "caution": "The crystal's structure or ground state is in some doubt; see the notes after the results.", "structure": {"cell": {"a": 7.463, "b": 18.299, "c": 7.451}, "sites": [["Ba", "4c", 0, 0.0747, 0.25], ["Ba", "4c", 0, 0.4145, 0.25], ["Ba", "8d", 0.25, 0.25, 0], ["Sn", "4c", 0, 0.6129, 0.25], ["Sb", "4c", 0, 0.8859, 0.25], ["O", "4c", 0, 0.262, 0.25]], "relaxed_in": "r²SCAN+rVV10", "starting_structure": "a calculated one from the Alexandria database"}, "values": {"plasma_frequency_eV": 1.6, "rms_fermi_velocity_1e5_m_per_s": 2.87, "resistivity_times_mean_free_path_1e-16_ohm_m2": 60.6, "lowest_plasma_frequency_eV": 0.81, "highest_plasma_frequency_eV": 1.9, "resistivity_times_mean_free_path_along_best_axis_1e-16_ohm_m2": 44.8, "resistivity_times_mean_free_path_along_worst_axis_1e-16_ohm_m2": 172, "spin_polarisation_of_current_percent": -38}, "ground_state": {"method": "r²SCAN+rVV10", "program": "dft", "energy_above_hull_meV_per_atom": 82, "magnetic_order": "ferromagnetic", "kind_of_order_is_decided_in_this_method": false}, "notes_on_the_results": {"notes": ["The plasma frequency is 1.90 eV along c, 1.85 along a and 0.81 along b, with a root mean square of 1.60.", "The resistivity times λ is 44.8 × 10⁻¹⁶ Ω m² along c, 46.8 along a and 172 along b, with a harmonic mean of 60.6.", "The mean plasma frequency is 0.89 eV for the majority spin and 1.33 eV for the minority spin, which add in squares. In these sums the two spins have 0.11 and 0.32 states per eV and atom, with root-mean-square velocities of 3.13 and 2.77 × 10⁵ m/s. With one relaxation time, the current's spin polarisation is 38%, in favour of the minority spin.", "The remaining notes are on the crystal's structure and ground state.", "The magnetic order is undecided, since the lowest states are too close to rank with confidence. DFT often gives a metal weak moments that the real one lacks, so this one's may not be real.", "The moments vanish in a run with spin–orbit coupling, so the magnetic order that is given may exist only without it."]}, "run_times": {"this_property": ["r²SCAN+rVV10 single point with band energies, 7 runs (14 atoms, 200 k-points, spin-polarised): from 30 s (bands at 80 k-points) to 3.4 min (bands at 320 k-points) on 16 vCPUs, summing to 13 min.", "BoltzTraP2, band interpolation and Boltzmann transport, 4 runs (14 atoms): from 3 s (10 bands, 36 irreducible k-points) to 6 s (10 bands, 496 irreducible k-points) on 4 vCPUs (Intel Xeon), summing to 17 s.", "Together these used 3.6 vCPU-hours."]}}